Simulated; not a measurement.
{"formula": "CaNiCuGa", "space_group": "R3m", "property": "optical response and colour of a metal", "method": {"name": "r²SCAN", "program": "dft", "known_error": "In our tests on 21 metals, its reflectance near 633 nm missed the measured one by 4 percentage points in the median, but by 19 to 28 in copper, TiN and AuAl₂, and in an earlier test by 38 in VN."}, "notes": ["The spectrum is that of independent particles, without local fields or spin–orbit coupling. The free electrons' damping isn't calculated, but taken as 0.1 eV. The transitions between bands are smeared by 0.1 eV, and their lifetimes, which would smooth peaks and dips, are left out.", "A reflectance is a flat surface's at normal incidence, and the colour is that of its mirror reflection in daylight. They and ε are means over polarisations. The film is free-standing and has that mean ε, and the sunlight is AM1.5G. The sphere is far smaller than the wavelength, and a value for a range is a mean over photon energy. The dip is the lowest clear local minimum from 390 to 750 nm, and its place is only rough.", "r²SCAN puts the filled d bands of Cu too high, so any transitions from them begin too low, in a true metal by some tenths of an eV.", "The lowest plasmon is taken as the first energy at which ε₁ rises through zero with an ε₂ under 2, or under 5 if that zero is sharp. The strongest peak of energy loss can lie far higher."], "structure": {"cell": {"a": 4.147, "c": 14.772}, "sites": [["Ca", "3a", 0, 0, 0], ["Ni", "3a", 0, 0, 0.1884], ["Cu", "3a", 0, 0, 0.8094], ["Ga", "3a", 0, 0, 0.5088]], "relaxed_in": "r²SCAN", "starting_structure": "a calculated one from the Alexandria database"}, "values": {"unscreened_plasma_energy_of_free_electrons_eV": 6.05, "least_unscreened_plasma_energy_over_polarisations_eV": 3.45, "polarisation_of_plasmon_and_onset": "across c", "lowest_plasmon_eV": 5.86, "interband_onset_eV": null, "reflectance_percent": {"450 nm": 49, "550 nm": 52, "633 nm": 55, "650 nm": 57}, "permittivity_at_633_nm": {"ε1": -4.1, "ε2": 8.4}, "dip_in_reflectance": {"wavelength_nm": 480, "reflectance_percent": 45}, "interband_ε2": {"0.5 eV": 22, "0.75 eV": 9.1, "1 eV": 7.8, "1.25 eV": 12, "1.5 eV": 9.1, "2 eV": 8.2, "3 eV": 6.6, "5 eV": 5.0}, "plasmonic_quality_−ε1/ε2_at_633_nm": 0.49, "colour_CIELAB": {"L*": 77, "a*": 2, "b*": 4, "C*": 5}, "sunlight_absorbed_by_an_opaque_piece_percent": 36, "daylight_through_a_10_nm_film_percent": 44, "width_of_hyperbolic_range_eV": 0.18, "absorption_of_a_small_sphere_in_water_um2_per_um3": {"400 to 700 nm": 28, "700 to 1350 nm": 5.4}, "mean_interband_ε2_from_800_to_2500_nm": 10}, "ground_state": {"method": "r²SCAN", "program": "dft", "energy_above_hull_meV_per_atom": 48, "magnetic_order": "none"}, "notes_on_the_results": {"notes": ["The free electrons' plasma energy is 6.05 eV (7.0 across c and 3.4 along c). The plasmon is given for light polarised across c, where the crystal conducts best. That polarisation's ε₁ first rises through zero at 4.05 eV, but with an ε₂ of 3.2 that is too damped to count as a plasmon. With such a loss a zero counts only if its width is under a fifth of its energy, and this one's width is 0.89 eV. The lowest zero that is sharp, or has little loss, is the plasmon at 5.86 eV. By axis, the lowest plasmons are: 5.86 eV (a zero at 4.05 eV is too damped) across c and 0.84 eV along c.", "Up to 8 eV, the mean ε₂ of the transitions between bands has local peaks of 11 at 1.3 eV, 6.9 at 4.6 eV and 5.2 at 6.2 eV. For light polarised across c, the ε₂ of the transitions between bands is already over 1 at 0.3 eV, the lowest energy that is looked at, so no onset is given. A clear window, in which it stays under 1 just above the plasmon, is looked for only where the plasmon lies under 5 eV.", "At 633 nm, by axis, ε is −7.6 + 7.7i across c and 3.0 + 9.7i along c. Depending on the polarisation, it reflects 65% across c and 37% along c, a contrast of 28 points.", "Between 0.5 and 5 eV, a small sphere of it in water absorbs with its most prominent peak at 3.60 eV, where its cross-section for each volume is 74 μm² per μm³ and ε is −2.4 + 3.8i for the polarisation that absorbs most. The sphere's plasmon needs ε₁ near −3.5 and a small ε₂.", "From 0.90 eV to 1.08 eV the crystal is hyperbolic: ε₁ is negative for one polarisation and positive for another, and in both larger in size than ε₂. The loss matters least at 0.96 eV, where ε is −54 + 14i across c and 9.0 + 6.2i along c. Its lower end is set by the positive ε₁, and just beyond it ε is 4.1 + 4.4i along c. Its upper end is set by the positive ε₁, and just beyond it ε is 13 + 13i along c."]}, "run_times": {"this_property": ["r²SCAN single point with independent-particle optics (4 atoms, 972 k-points, 64 bands, k·p interpolation between the k-points): 57 s on 4 vCPUs (AMD EPYC)."]}}